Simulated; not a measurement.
{"formula": "Ca3Ag6Sn5", "space_group": "Immm", "property": "relaxed structure and formation energy", "method": {"name": "r²SCAN", "program": "dft", "known_error": "On alloys and other crystals with few anions or none in our tests, it missed measured formation enthalpies by 0.05 eV per atom and volumes by 1.5% on average. Its competing phases and elements may have used any of our builds. Put on one zero, their energies agreed within 0.13 meV per atom in nine of ten, but about one magnetic run in fifty ended in another state."}, "notes": ["A learned potential took the relaxation's first steps, and DFT finished it. No distortion of lower symmetry was looked for, except any that an order of spins or orbitals brings, so the crystal may be unstable against one.", "The values with spin–orbit coupling rest on a further run, with no atom moved. All the others leave it out.", "The hull is built from a list of measured and predicted phases of these elements, in the same method. Most of those were relaxed by a learned potential and then loosely by DFT, which in a few left the potential's cell as it was.", "In our tests the cohesive energies of 22 transition metals missed by 0.4 eV per atom on average, and a compound carries its elements' errors in proportion.", "The states at the Fermi level are averaged over about 0.1 eV.", "A label such as Ca1 counts that element's sites, in the structure's order.", "The formation energy is relative to fcc Ca, fcc Ag and grey Sn.", "Our list of phases has no other structure of this formula, so none was compared.", "r²SCAN puts grey tin, the reference for Sn, about 0.1 eV per atom too far below white tin, the metal (against the real difference in Mehl et al., arXiv:2010.07168). So a metal's formation energy can be about 0.1 eV too high for each Sn atom, as our fit to measured intermetallics also finds, with a wide scatter. That changes its energy above the hull only where elemental Sn is a competing phase."], "values": {"formation_energy_eV_per_atom": -0.352, "energy_above_hull_meV_per_atom": 11, "cohesive_energy_eV_per_atom": 3.19, "band_gap_eV": 0.0, "states_at_fermi_level_per_eV_per_atom": 0.39, "unenhanced_sommerfeld_coefficient_mJ_per_K2_per_mol_of_atoms": 0.92, "density_g_per_cm3": 6.97, "volume_Å3_per_atom": 23.18, "magnetic_order": "none", "formation_energy_with_spin_orbit_eV_per_atom": -0.353, "band_gap_with_spin_orbit_eV": 0.0, "states_at_fermi_level_with_spin_orbit_per_eV_per_atom": 0.39, "dimensions_of_bonding": 3, "is_polar": false, "nearest_neighbours_Å": {"Ag–Sn": 2.77, "Ca–Ag": 3.28}, "neighbours": {"Ca1": "4 Ag at 3.38 Å, 8 Sn at 3.55 Å and 2 Ca at 4.15 Å [4 more Ag at 3.95 Å]", "Ca2": "8 Ag (2 at 3.28, 4 at 3.34 and 2 at 3.72 Å), 8 Sn (4 at 3.34, 2 at 3.54 and 2 at 3.68 Å) and 1 Ca at 4.15 Å", "Ag1": "4 Sn (2 at 2.85 and 2 at 3.02 Å), 4 Ag at 2.95 Å and 2 Ca at 3.28 Å", "Ag2": "4 Sn (2 at 2.77, 1 at 2.85 and 1 at 2.89 Å), 2 Ag at 2.95 Å and 4 Ca (2 at 3.34, 1 at 3.38 and 1 at 3.72 Å) [1 more Ag at 3.57 Å]", "Sn1": "8 Ag (4 at 2.85 and 4 at 3.02 Å) and 4 Ca at 3.54 Å", "Sn2": "4 Ag (2 at 2.77, 1 at 2.85 and 1 at 2.89 Å), 1 Sn at 2.89 Å and 5 Ca (2 at 3.34, 2 at 3.55 and 1 at 3.68 Å)"}, "lowest_mixture_of_other_formulas": [{"formula": "CaAgSn", "space_group": "Imm2", "share_of_atoms": 0.643, "formation_energy_eV_per_atom": -0.566, "structure_is_by_analogy": true}, {"formula": "Ag", "share_of_atoms": 0.214}, {"formula": "Sn", "share_of_atoms": 0.143}], "energy_above_that_mixture_meV_per_atom": 11}, "structure": {"cell": {"a": 4.663, "b": 10.197, "c": 13.647}, "sites": [["Ca", "2a", 0, 0, 0], ["Ca", "4i", 0, 0, 0.3043], ["Ag", "4h", 0, 0.1875, 0.5], ["Ag", "8l", 0, 0.2817, 0.131], ["Sn", "2d", 0.5, 0, 0.5], ["Sn", "8l", 0, 0.3584, 0.335]], "relaxed_in": "r²SCAN", "before_relaxation": {"source": "a calculated one from the Alexandria database", "space_group": "Immm", "cell": {"a": 4.747, "b": 10.185, "c": 13.7}, "sites": [["Ca", "2a", 0, 0, 0], ["Ca", "4i", 0, 0, 0.3006], ["Ag", "4h", 0, 0.1791, 0.5], ["Ag", "8l", 0, 0.2817, 0.1322], ["Sn", "2d", 0.5, 0, 0.5], ["Sn", "8l", 0, 0.3573, 0.3373]]}}, "notes_on_the_results": {"notes": ["The relaxed crystal is itself among the listed phases, one from Alexandria.", "No lower state came from starting with parallel spins."]}, "run_times": {"relaxation_and_ground_state": ["The learned potential PET-MAD, first guess at the structure, which DFT may not use (14 atoms): 20 s on 4 vCPUs (Intel Xeon).", "r²SCAN single point, 4 runs (14 atoms): from 16 s (96 k-points, light settings) to 29 s (96 k-points, spin-polarised, light settings) on 4 vCPUs (AMD EPYC), summing to 94 s.", "r²SCAN single point (14 atoms, 288 k-points): 13 s on 16 vCPUs (AMD EPYC).", "r²SCAN relaxation (14 atoms, 135 k-points, 5 steps): 17 s on 16 vCPUs (AMD EPYC).", "r²SCAN single point with band energies (14 atoms, 135 k-points, bands at 148 k-points): 22 s on 16 vCPUs (AMD EPYC).", "r²SCAN single point with density of states (14 atoms, 81 k-points, 648-point k-mesh for the density of states): 19 s on 16 vCPUs (AMD EPYC).", "r²SCAN+SOC single point with density of states (14 atoms, 81 k-points, 648-point k-mesh for the density of states): 56 s on 16 vCPUs (AMD EPYC).", "Together these used 41 vCPU-minutes."]}}